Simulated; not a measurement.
{"formula": "Mn2P3O10", "space_group": "P2_1/m", "property": "relaxed structure and formation energy", "method": {"name": "r²SCAN+U (U = 1.7 eV on Mn)", "program": "dft", "known_error": "On oxides and halides with a U in our tests, it missed measured formation enthalpies by 0.03 eV per atom and volumes by 1% on average. Its competing phases and elements may have used any of our builds. Put on one zero, their energies agreed within 0.13 meV per atom in nine of ten, but about one magnetic run in fifty ended in another state."}, "notes": ["A learned potential took the relaxation's first steps, and DFT finished it. No distortion of lower symmetry was looked for, except any that an order of spins or orbitals brings, so the crystal may be unstable against one.", "The hull is built from a list of measured and predicted phases of these elements, in the same method. Most of those were relaxed by a learned potential and then loosely by DFT, which in a few left the potential's cell as it was.", "The energies of the metals with a U, and of O₂, F₂ and Cl₂, each have a shift that is fitted to measured formation enthalpies.", "A label such as P1 counts that element's sites, in the structure's order.", "The formation energy is relative to Mn's fitted energy, black P (measured enthalpies usually start from red P or else from white P, which lies higher) and O₂'s fitted energy.", "In our tests on oxides, the gap in r²SCAN with a U missed measured ones by 0.5 eV on average, and was about as often too wide as too narrow.", "r²SCAN+U can choose the wrong magnetic order, or give one to a crystal that really has none."], "caution": "Some of these results are doubtful; see the notes after them.", "structure": {"cell": {"a": 4.711, "b": 8.505, "c": 9.026, "beta": 100.19}, "sites": [["Mn", "4f", 0.053, 0.0606, 0.3254], ["P", "2e", 0.3366, 0.25, 0.822], ["P", "2e", 0.4897, 0.25, 0.1509], ["P", "2e", 0.5984, 0.25, 0.546], ["O", "2e", 0.2904, 0.25, 0.4553], ["O", "2e", 0.5415, 0.25, 0.9796], ["O", "2e", 0.5802, 0.25, 0.7198], ["O", "2e", 0.8112, 0.25, 0.2381], ["O", "4f", 0.1671, 0.1014, 0.7999], ["O", "4f", 0.2379, 0.6005, 0.4805], ["O", "4f", 0.343, 0.1, 0.1806]], "relaxed_in": "r²SCAN+U (U = 1.7 eV on Mn)", "before_relaxation": {"source": "a calculated one from the Materials Project", "space_group": "P2_1/m", "cell": {"a": 4.745, "b": 8.694, "c": 9.113, "beta": 99.55}, "sites": [["Mn", "4f", 0.0429, 0.0624, 0.3249], ["P", "2e", 0.3374, 0.25, 0.819], ["P", "2e", 0.4725, 0.25, 0.145], ["P", "2e", 0.6049, 0.25, 0.5428], ["O", "2e", 0.3014, 0.25, 0.4501], ["O", "2e", 0.5406, 0.25, 0.9767], ["O", "2e", 0.582, 0.25, 0.7159], ["O", "2e", 0.788, 0.25, 0.2376], ["O", "4f", 0.1725, 0.1024, 0.7988], ["O", "4f", 0.2293, 0.6016, 0.4816], ["O", "4f", 0.3205, 0.1021, 0.1711]]}}, "values": {"formation_energy_eV_per_atom": -2.363, "energy_above_hull_meV_per_atom": 30, "band_gap_eV": 0.1, "gap_is_direct": false, "least_direct_gap_eV": 0.16, "density_g_per_cm3": 3.38, "volume_Å3_per_atom": 11.87, "magnetic_order": "ferromagnetic", "kind_of_order_is_decided_in_this_method": false, "net_moment_μB_per_formula_unit": 9.0, "dimensions_of_bonding": 3, "is_polar": false, "nearest_neighbours_Å": {"P–O": 1.49, "Mn–O": 1.96}, "neighbours": {"Mn": "6 O at 1.96 to 2.43 Å [MnO₆ octahedron, uneven bonds, angles 79 to 107°]", "P1, P2 and P3": "4 O at 1.49 to 1.61 Å", "O1 and O4": "1 P at 1.53 to 1.58 Å and 2 Mn at 2.05 to 2.18 Å", "O2 and O3": "2 P at 1.57 to 1.61 Å (134 to 138° apart)", "O5 and O7": "1 P at 1.49 to 1.50 Å and 1 Mn at 1.96 to 2.08 Å (P–O–Mn 129 to 153°)", "O6": "1 P at 1.53 Å and 2 Mn at 2.04 and 2.43 Å"}, "shortest_distances_of_other_pairs_Å": {"Mn–Mn": 3.22}, "lowest_mixture_of_other_formulas": [{"formula": "MnP2O6", "space_group": "C2/c", "share_of_atoms": 0.6, "formation_energy_eV_per_atom": -2.427}, {"formula": "MnPO4", "space_group": "P2_1/c", "share_of_atoms": 0.4, "formation_energy_eV_per_atom": -2.34, "structure_is_by_analogy": true}], "energy_above_that_mixture_meV_per_atom": 30}, "notes_on_the_results": {"notes": ["Through its 6 O, Mn shares edges with 2 Mn, and corners with 6 P. Through its 4 O, P1 shares corners with 2 Mn and 2 P (P–O–P 134 to 138°). Through its 4 O, P2 shares corners with 4 Mn and 1 P (P–O–P 134°). Through its 4 O, P3 shares corners with 6 Mn and 1 P (P–O–P 138°).", "No other structure of this formula was found to lie lower.", "The magnetic order is undecided, since the lowest states are too close to rank with confidence.", "Occupations of the d shells' natural orbitals, out of 1 for each spin, with U = 1.7 eV on Mn: Mn, majority 1.00 × 3, 0.98, 0.74 and minority 0.13, 0.09, 0.04 × 3.", "The electrons with a U may settle in several states, and this is the lowest that a search found in this cell.", "The band gap is indirect, from a point near k = (0.24, 0.47, −0.16) to a point near k = (0, 0.47, 0.49). Both edges of the gap belong to the majority spin. The least direct gap within one spin lies at a point near k = (0.1, 0.48, 0.21). Here k is in the reciprocal axes of the conventional cell."]}, "run_times": {"relaxation_and_ground_state": ["The learned potential PET-OMat, first guess at the structure, which DFT may not use (30 atoms): 12 s on 4 vCPUs (AMD EPYC).", "r²SCAN+U single point, 24 runs (spin-polarised): from 18 s (30 atoms, 16 k-points, light settings) to 2.0 min (30 atoms, 120 k-points) on 4 vCPUs, summing to 19 min.", "r²SCAN+U single point, 4 runs (60 atoms, spin-polarised, light settings): from 3 s to 3 s (both of those: 20 k-points) on one H100 GPU, summing to 13 s.", "r²SCAN+U search for the lowest filling of the orbitals, 2 runs (30 atoms, 12 k-points, spin-polarised, light settings): 28 to 45 s each on 4 vCPUs.", "r²SCAN+U relaxation (30 atoms, 54 k-points, spin-polarised, 9 steps): 3.2 min on 4 vCPUs (Intel Xeon Platinum 8375C).", "r²SCAN+U single point with band energies (30 atoms, 120 k-points, bands at 147 k-points, spin-polarised): 5 s on one H100 GPU.", "r²SCAN+U single point with band energies, 4 runs (30 atoms, 120 k-points, spin-polarised): from 79 s (bands at 33 k-points) to 2.7 min (bands at 55 k-points) on 4 vCPUs, summing to 7.6 min.", "r²SCAN+U single point with band energies (30 atoms, 120 k-points, bands at 25 k-points, spin-polarised): 99 s on 16 vCPUs (AMD EPYC).", "Together these used 2.5 vCPU-hours and 17 s of an H100."]}}